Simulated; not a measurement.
{"formula": "Sc2Pd4CuSn", "space_group": "R-3m", "property": "electric field gradients and quadrupole couplings", "method": {"name": "r²SCAN", "program": "our DFT code", "known_error": "In our tests on 74 crystals, 83 quadrupole couplings of various elements lay typically 10% from the measured ones, and within 25% four times in five, though small ones can be far off."}, "notes": ["The gradients are for atoms at rest. Vzz is the tensor's principal value of largest size. A coupling is the size of eQVzz/h, for the isotope's tabulated quadrupole moment Q (Stone, IAEA, INDC(NDS)-0833, 2021). A site's number counts its element's sites in the structure's order.", "Spin–orbit coupling is left out, which can move the gradients at and beside Sn. In our tests it moved some heavy elements' by next to nothing, and Bi's in Bi₂Se₃ by over half."], "caution": "Some of these results are doubtful; see the notes after them.", "values": {"sites": {"Sc": {"Vzz_1e21_V_per_m2": 0.32, "asymmetry": 0.0, "isotope": "45Sc", "quadrupole_coupling_size_MHz": 1.72, "highest_NQR_line_MHz": 0.369}, "Pd1": {"Vzz_1e21_V_per_m2": -1.31, "asymmetry": 0.0, "isotope": "105Pd", "quadrupole_coupling_size_MHz": 20.9, "highest_NQR_line_MHz": 6.26}, "Pd2": {"Vzz_1e21_V_per_m2": 0.23, "asymmetry": 0.0, "isotope": "105Pd", "quadrupole_coupling_size_MHz": 3.67, "highest_NQR_line_MHz": 1.1}, "Cu": {"Vzz_1e21_V_per_m2": -0.66, "asymmetry": 0.0, "Vzz_axis": "along c (towards a neighbouring Pd)", "isotope": "63Cu", "quadrupole_coupling_size_MHz": 3.49, "highest_NQR_line_MHz": 1.75}, "Sn": {"Vzz_1e21_V_per_m2": -0.45, "asymmetry": 0.0}}}, "structure": {"cell": {"a": 4.514, "c": 22.315}, "sites": [["Sc", "6c", 0, 0, 0.254], ["Pd", "6c", 0, 0, 0.1215], ["Pd", "6c", 0, 0, 0.3729], ["Cu", "3a", 0, 0, 0], ["Sn", "3b", 0, 0, 0.5]], "relaxed_in": "r²SCAN", "starting_structure": "a calculated one from the Alexandria database"}, "ground_state": {"method": "r²SCAN", "program": "our DFT code", "energy_above_hull_meV_per_atom": 54, "magnetic_order": "none"}, "notes_on_the_results": {"notes": ["By Löwdin's projections, Cu's d orbitals hold 9.77 electrons, and dxy + dx²−y² − (dxz + dyz)/2 − dz² is 0.00, with z along the axis of Vzz. These counts move charge from anions to cations, so they compare only between sites with like neighbours, and to about 0.03 electron. A positive imbalance makes Vzz more positive, but uneven p orbitals, which aren't counted, often outweigh it.", "The gradient at Pd1 and Pd2 is what is left of large parts that cancel. In our repeats of gradients over 0.3 × 10²¹ V/m² that passed our other checks, our DFT code's and VASP's sizes differed by over a quarter at 3 of 36 sites of Pd and 12 of 55 of Pt.", "At Sc, Pd1, Pd2 and Sn, a coarser mesh of k-points may change the gradient by up to a quarter, or by 0.04 × 10²¹ V/m² where it is small."]}, "run_times": {"this_property": ["Our DFT code, r²SCAN single point with electric field gradients (8 atoms, 2,916 k-points): 14 s on 16 vCPUs (AMD EPYC).", "Our DFT code, r²SCAN single point with electric field gradients (8 atoms, 1,372 k-points): 23 s on 4 vCPUs (AMD EPYC).", "Our DFT code, r²SCAN single point (8 atoms, 864 k-points): 17 s on 4 vCPUs (AMD EPYC).", "Together these used 6.4 vCPU-minutes."]}}